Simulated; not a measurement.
{"material": "amorphous Y₂O₃ on GaN", "family": "amorphous insulators on GaN and silicon carbide", "design": {"channel": "GaN", "host": "Y", "guest": null, "share": 0.1, "nitrogen": 0}, "what": "one periodic stack of amorphous Y₂O₃ and GaN(0001), with two interfaces", "formula": "Ga120Y42H18N120O72", "method": "Quenched from the melt with the learned potential PET-MAD, and partly relaxed in r²SCAN with the channel's inner planes held. The barriers use this stack's line-up, HSE06 edges for the channel, and dielectric-dependent PBE0 edges for the vibrating glass. The channel is two mirrored halves, whose backs are capped with hydrogen and face each other across a gap.", "check_against_measurements": {"summary": "Barriers for holes were compared with 18 photoemission values from three groups, mostly of simple oxides on GaN. A change of insulator within one group's values was 0.63 eV off, against 1.03 eV for predicting no change, but among the metal oxides alone it was hardly better than predicting no change. Barriers for electrons failed the same check (1.6 eV off, no better than no change), and oxynitrides, the interface's own dipole and the other properties are unchecked.", "properties": {"barrier for holes": {"bar": "missed, with an error in a change of 0.63 eV, where 0.5 was allowed and predicting no change gives 1.03", "least_change_taken_as_resolved": "0.65 eV"}}, "failed": {"barrier for electrons": "an error in a change of 1.63 eV, against a bar of 0.50 and 1.60 for predicting no change"}}, "caveats": ["The hybrid's gaps of these glasses can miss those of real films by about 2 eV either way. Silica's is 9.9 eV against a measured 8.9 (Afanas'ev and Stesmans, 2000), and MgO's barriers on GaN are 2.3 eV for holes and 0.1 for electrons, against a measured 1.2 and 2.8 (Supardan and colleagues, 2019)."], "caution": "Some of these results are doubtful; see the notes after them.", "quench_ps": 13.8, "barriers_ev": {"electrons": 1.515, "holes": 0.792}, "r2scan_gap_at_one_k_point_ev": 2.403, "largest_force_left_ev_angstrom": 0.048, "structure_from_learned_potential": {"lattice_angstrom": [[9.567, 5.524, 0.0], [-9.567, 5.524, 0.0], [0.0, 0.0, 48.552]], "sites_fractional": [["Ga", 0.9943, 0.5027, 0.5779], ["Ga", 0.1659, 0.8367, 0.5776], ["Ga", 0.9942, 0.9995, 0.5784], ["Ga", 0.1614, 0.3325, 0.5798], ["Ga", 0.3245, 0.6629, 0.5786], ["Ga", 0.3267, 0.168, 0.5781], ["Ga", 0.4944, 0.4949, 0.5767], ["Ga", 0.6584, 0.8283, 0.5777], ["Ga", 0.499, 0.0045, 0.5799], ["Ga", 0.6585, 0.3324, 0.5791], ["Ga", 0.827, 0.6655, 0.5684], ["Ga", 0.8303, 0.1673, 0.5785], ["N", 0.162, 0.6676, 0.5646], ["N", 0.3318, 0.0025, 0.5651], ["N", 0.1581, 0.1657, 0.5646], ["N", 0.3277, 0.4985, 0.5651], ["N", 0.493, 0.8326, 0.5658], ["N", 0.4954, 0.3306, 0.5637], ["N", 0.66, 0.6648, 0.5631], ["N", 0.826, 0.9971, 0.5651], ["N", 0.6644, 0.1685, 0.5653], ["N", 0.8259, 0.4971, 0.564], ["N", 0.9966, 0.8334, 0.5643], ["N", 0.9959, 0.3357, 0.5655], ["Ga", 0.1666, 0.6668, 0.5245], ["Ga", 0.3343, 0.0012, 0.5249], ["Ga", 0.1661, 0.1674, 0.5247], ["Ga", 0.3317, 0.4995, 0.5248], ["Ga", 0.4984, 0.8335, 0.5251], ["Ga", 0.4996, 0.3325, 0.5242], ["Ga", 0.6634, 0.6665, 0.5228], ["Ga", 0.8325, 0.0, 0.5248], ["Ga", 0.6662, 0.1665, 0.525], ["Ga", 0.8323, 0.4966, 0.5234], ["Ga", 0.0024, 0.836, 0.5234], ["Ga", 0.9999, 0.3331, 0.525], ["N", 0.0, 0.5, 0.5112], ["N", 0.1667, 0.8333, 0.5112], ["N", 0.0, 0.0, 0.5112], ["N", 0.1667, 0.3333, 0.5112], ["N", 0.3333, 0.6667, 0.5112], ["N", 0.3333, 0.1667, 0.5112], ["N", 0.5, 0.5, 0.5112], ["N", 0.6667, 0.8333, 0.5112], ["N", 0.5, 0.0, 0.5112], ["N", 0.6667, 0.3333, 0.5112], ["N", 0.8333, 0.6667, 0.5112], ["N", 0.8333, 0.1667, 0.5112], ["Ga", 0.0, 0.5, 0.4709], ["Ga", 0.1667, 0.8333, 0.4709], ["Ga", 0.0, 0.0, 0.4709], ["Ga", 0.1667, 0.3333, 0.4709], ["Ga", 0.3333, 0.6667, 0.4709], ["Ga", 0.3333, 0.1667, 0.4709], ["Ga", 0.5, 0.5, 0.4709], ["Ga", 0.6667, 0.8333, 0.4709], ["Ga", 0.5, 0.0, 0.4709], ["Ga", 0.6667, 0.3333, 0.4709], ["Ga", 0.8333, 0.6667, 0.4709], ["Ga", 0.8333, 0.1667, 0.4709], ["N", 0.1667, 0.6667, 0.4577], ["N", 0.3333, 1.0, 0.4577], ["N", 0.1667, 0.1667, 0.4577], ["N", 0.3333, 0.5, 0.4577], ["N", 0.5, 0.8333, 0.4577], ["N", 0.5, 0.3333, 0.4577], ["N", 0.6667, 0.6667, 0.4577], ["N", 0.8333, 1.0, 0.4577], ["N", 0.6667, 0.1667, 0.4577], ["N", 0.8333, 0.5, 0.4577], ["N", 0.0, 0.8333, 0.4577], ["N", 1.0, 0.3333, 0.4577], ["Ga", 0.1667, 0.6667, 0.4174], ["Ga", 0.3333, 1.0, 0.4174], ["Ga", 0.1667, 0.1667, 0.4174], ["Ga", 0.3333, 0.5, 0.4174], ["Ga", 0.5, 0.8333, 0.4174], ["Ga", 0.5, 0.3333, 0.4174], ["Ga", 0.6667, 0.6667, 0.4174], ["Ga", 0.8333, 1.0, 0.4174], ["Ga", 0.6667, 0.1667, 0.4174], ["Ga", 0.8333, 0.5, 0.4174], ["Ga", 0.0, 0.8333, 0.4174], ["Ga", 1.0, 0.3333, 0.4174], ["N", 0.0, 0.5, 0.4042], ["N", 0.1667, 0.8333, 0.4042], ["N", 0.0, 0.0, 0.4042], ["N", 0.1667, 0.3333, 0.4042], ["N", 0.3333, 0.6667, 0.4042], ["N", 0.3333, 0.1667, 0.4042], ["N", 0.5, 0.5, 0.4042], ["N", 0.6667, 0.8333, 0.4042], ["N", 0.5, 0.0, 0.4042], ["N", 0.6667, 0.3333, 0.4042], ["N", 0.8333, 0.6667, 0.4042], ["N", 0.8333, 0.1667, 0.4042], ["Ga", 0.0, 0.5, 0.3639], ["Ga", 0.1667, 0.8333, 0.3639], ["Ga", 0.0, 0.0, 0.3639], ["Ga", 0.1667, 0.3333, 0.3639], ["Ga", 0.3333, 0.6667, 0.3639], ["Ga", 0.3333, 0.1667, 0.3639], ["Ga", 0.5, 0.5, 0.3639], ["Ga", 0.6667, 0.8333, 0.3639], ["Ga", 0.5, 0.0, 0.3639], ["Ga", 0.6667, 0.3333, 0.3639], ["Ga", 0.8333, 0.6667, 0.3639], ["Ga", 0.8333, 0.1667, 0.3639], ["N", 0.1667, 0.6667, 0.3507], ["N", 0.3333, 1.0, 0.3507], ["N", 0.1667, 0.1667, 0.3507], ["N", 0.3333, 0.5, 0.3507], ["N", 0.5, 0.8333, 0.3507], ["N", 0.5, 0.3333, 0.3507], ["N", 0.6667, 0.6667, 0.3507], ["N", 0.8333, 1.0, 0.3507], ["N", 0.6667, 0.1667, 0.3507], ["N", 0.8333, 0.5, 0.3507], ["N", 0.0, 0.8333, 0.3507], ["N", 1.0, 0.3333, 0.3507], ["H", 0.3333, 1.0, 0.3297], ["H", 0.1667, 0.1667, 0.3297], ["H", 0.3333, 0.5, 0.3297], ["H", 0.5, 0.8333, 0.3297], ["H", 0.6667, 0.6667, 0.3297], ["H", 0.6667, 0.1667, 0.3297], ["H", 0.8333, 0.5, 0.3297], ["H", 0.0, 0.8333, 0.3297], ["H", 1.0, 0.3333, 0.3297], ["Ga", 0.9997, 0.5023, 0.9984], ["Ga", 0.1725, 0.8303, 0.9965], ["Ga", 0.9996, 0.9959, 0.0067], ["Ga", 0.1709, 0.3369, 0.9986], ["Ga", 0.3405, 0.661, 0.9977], ["Ga", 0.338, 0.1656, 0.007], ["Ga", 0.5041, 0.4978, 0.0014], ["Ga", 0.6685, 0.8359, 0.9982], ["Ga", 0.5042, 0.9945, 0.0005], ["Ga", 0.6692, 0.3204, 0.9993], ["Ga", 0.8305, 0.6628, 0.9972], ["Ga", 0.845, 0.1711, 0.0003], ["N", 0.1724, 0.6665, 0.0116], ["N", 0.334, 0.9962, 0.0128], ["N", 0.1685, 0.1655, 0.0126], ["N", 0.3371, 0.4964, 0.0137], ["N", 0.5013, 0.8273, 0.0136], ["N", 0.5055, 0.3294, 0.0143], ["N", 0.6705, 0.6693, 0.0125], ["N", 0.8372, 0.0008, 0.0142], ["N", 0.6719, 0.1592, 0.0141], ["N", 0.8302, 0.4975, 0.0123], ["N", 0.0033, 0.8289, 0.0113], ["N", 0.0077, 0.34, 0.0135], ["Ga", 0.1679, 0.6659, 0.0521], ["Ga", 0.3332, 0.9969, 0.0538], ["Ga", 0.1669, 0.1687, 0.0546], ["Ga", 0.3338, 0.5006, 0.0533], ["Ga", 0.4998, 0.8314, 0.0532], ["Ga", 0.503, 0.3349, 0.0545], ["Ga", 0.668, 0.6681, 0.0528], ["Ga", 0.8313, 0.0, 0.0543], ["Ga", 0.6673, 0.1659, 0.0536], ["Ga", 0.8332, 0.4997, 0.0526], ["Ga", 0.0003, 0.83, 0.0533], ["Ga", 0.001, 0.335, 0.0532], ["N", 0.0, 0.5, 0.0667], ["N", 0.1667, 0.8333, 0.0667], ["N", 0.0, 0.0, 0.0667], ["N", 0.1667, 0.3333, 0.0667], ["N", 0.3333, 0.6667, 0.0667], ["N", 0.3333, 0.1667, 0.0667], ["N", 0.5, 0.5, 0.0667], ["N", 0.6667, 0.8333, 0.0667], ["N", 0.5, 0.0, 0.0667], ["N", 0.6667, 0.3333, 0.0667], ["N", 0.8333, 0.6667, 0.0667], ["N", 0.8333, 0.1667, 0.0667], ["Ga", 0.0, 0.5, 0.107], ["Ga", 0.1667, 0.8333, 0.107], ["Ga", 0.0, 0.0, 0.107], ["Ga", 0.1667, 0.3333, 0.107], ["Ga", 0.3333, 0.6667, 0.107], ["Ga", 0.3333, 0.1667, 0.107], ["Ga", 0.5, 0.5, 0.107], ["Ga", 0.6667, 0.8333, 0.107], ["Ga", 0.5, 0.0, 0.107], ["Ga", 0.6667, 0.3333, 0.107], ["Ga", 0.8333, 0.6667, 0.107], ["Ga", 0.8333, 0.1667, 0.107], ["N", 0.1667, 0.6667, 0.1202], ["N", 0.3333, 1.0, 0.1202], ["N", 0.1667, 0.1667, 0.1202], ["N", 0.3333, 0.5, 0.1202], ["N", 0.5, 0.8333, 0.1202], ["N", 0.5, 0.3333, 0.1202], ["N", 0.6667, 0.6667, 0.1202], ["N", 0.8333, 1.0, 0.1202], ["N", 0.6667, 0.1667, 0.1202], ["N", 0.8333, 0.5, 0.1202], ["N", 0.0, 0.8333, 0.1202], ["N", 1.0, 0.3333, 0.1202], ["Ga", 0.1667, 0.6667, 0.1605], ["Ga", 0.3333, 1.0, 0.1605], ["Ga", 0.1667, 0.1667, 0.1605], ["Ga", 0.3333, 0.5, 0.1605], ["Ga", 0.5, 0.8333, 0.1605], ["Ga", 0.5, 0.3333, 0.1605], ["Ga", 0.6667, 0.6667, 0.1605], ["Ga", 0.8333, 1.0, 0.1605], ["Ga", 0.6667, 0.1667, 0.1605], ["Ga", 0.8333, 0.5, 0.1605], ["Ga", 0.0, 0.8333, 0.1605], ["Ga", 1.0, 0.3333, 0.1605], ["N", 0.0, 0.5, 0.1737], ["N", 0.1667, 0.8333, 0.1737], ["N", 0.0, 0.0, 0.1737], ["N", 0.1667, 0.3333, 0.1737], ["N", 0.3333, 0.6667, 0.1737], ["N", 0.3333, 0.1667, 0.1737], ["N", 0.5, 0.5, 0.1737], ["N", 0.6667, 0.8333, 0.1737], ["N", 0.5, 0.0, 0.1737], ["N", 0.6667, 0.3333, 0.1737], ["N", 0.8333, 0.6667, 0.1737], ["N", 0.8333, 0.1667, 0.1737], ["Ga", 0.0, 0.5, 0.214], ["Ga", 0.1667, 0.8333, 0.214], ["Ga", 0.0, 0.0, 0.214], ["Ga", 0.1667, 0.3333, 0.214], ["Ga", 0.3333, 0.6667, 0.214], ["Ga", 0.3333, 0.1667, 0.214], ["Ga", 0.5, 0.5, 0.214], ["Ga", 0.6667, 0.8333, 0.214], ["Ga", 0.5, 0.0, 0.214], ["Ga", 0.6667, 0.3333, 0.214], ["Ga", 0.8333, 0.6667, 0.214], ["Ga", 0.8333, 0.1667, 0.214], ["N", 0.1667, 0.6667, 0.2272], ["N", 0.3333, 1.0, 0.2272], ["N", 0.1667, 0.1667, 0.2272], ["N", 0.3333, 0.5, 0.2272], ["N", 0.5, 0.8333, 0.2272], ["N", 0.5, 0.3333, 0.2272], ["N", 0.6667, 0.6667, 0.2272], ["N", 0.8333, 1.0, 0.2272], ["N", 0.6667, 0.1667, 0.2272], ["N", 0.8333, 0.5, 0.2272], ["N", 0.0, 0.8333, 0.2272], ["N", 1.0, 0.3333, 0.2272], ["H", 0.3333, 1.0, 0.2482], ["H", 0.1667, 0.1667, 0.2482], ["H", 0.3333, 0.5, 0.2482], ["H", 0.5, 0.8333, 0.2482], ["H", 0.6667, 0.6667, 0.2482], ["H", 0.6667, 0.1667, 0.2482], ["H", 0.8333, 0.5, 0.2482], ["H", 0.0, 0.8333, 0.2482], ["H", 1.0, 0.3333, 0.2482], ["O", 0.9727, 0.0462, 0.8524], ["Y", 0.425, 0.8562, 0.8258], ["Y", 0.3692, 0.4633, 0.9345], ["O", 0.6493, 0.795, 0.6152], ["Y", 0.3473, 0.8082, 0.9366], ["O", 0.2344, 0.0616, 0.8689], ["O", 0.5104, 0.4674, 0.965], ["Y", 0.2394, 0.067, 0.8182], ["O", 0.5241, 0.8821, 0.7588], ["O", 0.9773, 0.5249, 0.6152], ["O", 0.837, 0.8396, 0.7787], ["O", 0.8252, 0.1562, 0.6166], ["Y", 0.0122, 0.7816, 0.7724], ["O", 0.3603, 0.6466, 0.9601], ["Y", 0.9712, 0.7793, 0.8602], ["O", 0.9502, 0.0153, 0.6708], ["O", 0.4993, 0.9963, 0.9091], ["Y", 0.6846, 0.7444, 0.8117], ["Y", 0.7754, 0.9904, 0.756], ["O", 0.1471, 0.3334, 0.6177], ["O", 0.8372, 0.3151, 0.8331], ["O", 0.8826, 0.1914, 0.9637], ["Y", 0.968, 0.2008, 0.8246], ["Y", 0.6564, 0.4392, 0.9395], ["O", 0.8357, 0.2772, 0.9106], ["O", 0.8458, 0.6587, 0.6743], ["Y", 0.4745, 0.6355, 0.6402], ["Y", 0.8117, 0.4606, 0.6922], ["O", 0.1205, 0.3269, 0.6772], ["O", 0.3803, 0.9633, 0.7132], ["O", 0.9393, 0.5365, 0.7811], ["Y", 0.6928, 0.0869, 0.9395], ["O", 0.9733, 0.067, 0.7293], ["O", 0.1589, 0.613, 0.9143], ["O", 0.7626, 0.9751, 0.9074], ["O", 0.3059, 0.6528, 0.6175], ["Y", 0.37, 0.9633, 0.7602], ["O", 0.1299, 0.6796, 0.6643], ["O", 0.8046, 0.5489, 0.9044], ["O", 0.0141, 0.7843, 0.7264], ["O", 0.1599, 0.8415, 0.6154], ["Y", 0.0757, 0.0963, 0.8895], ["O", 0.9805, 0.8657, 0.905], ["O", 0.5745, 0.6278, 0.9129], ["O", 0.639, 0.8962, 0.8291], ["O", 0.7081, 0.852, 0.7175], ["O", 0.2123, 0.7539, 0.7574], ["Y", 0.5312, 0.8716, 0.7056], ["Y", 0.7654, 0.8016, 0.9286], ["O", 0.8804, 0.353, 0.6657], ["Y", 0.7947, 0.971, 0.6381], ["O", 0.4335, 0.2814, 0.8216], ["Y", 0.8391, 0.4019, 0.8767], ["Y", 0.0512, 0.5631, 0.8193], ["Y", 0.3297, 0.8415, 0.6398], ["O", 0.3967, 0.762, 0.8677], ["O", 0.0174, 0.6054, 0.8617], ["Y", 0.4805, 0.3354, 0.642], ["Y", 0.0859, 0.456, 0.6442], ["O", 0.7017, 0.8821, 0.9622], ["Y", 0.6027, 0.2312, 0.825], ["Y", 0.404, 0.169, 0.7026], ["O", 0.7086, 0.0484, 0.6721], ["Y", 0.2958, 0.4358, 0.7058], ["O", 0.4263, 0.0342, 0.8031], ["Y", 0.3393, 0.4188, 0.8194], ["Y", 0.6861, 0.1955, 0.6434], ["O", 0.8269, 0.6666, 0.9588], ["Y", 0.1432, 0.1851, 0.7589], ["Y", 0.0272, 0.3689, 0.9366], ["O", 0.1646, 0.2116, 0.8053], ["O", 0.4566, 0.7889, 0.6654], ["Y", 0.896, 0.8584, 0.7038], ["O", 0.505, 0.0128, 0.6182], ["O", 0.177, 0.4117, 0.7523], ["O", 0.1794, 0.8274, 0.9584], ["O", 0.2982, 0.1492, 0.6675], ["O", 0.4024, 0.498, 0.8602], ["O", 0.0775, 0.8163, 0.8194], ["Y", 0.2358, 0.5419, 0.8748], ["O", 0.9847, 0.513, 0.961], ["O", 0.7937, 0.1895, 0.7314], ["Y", 0.0039, 0.677, 0.9313], ["O", 0.4378, 0.4758, 0.6708], ["O", 0.4708, 0.3321, 0.9117], ["O", 0.9199, 0.1798, 0.7808], ["O", 0.6223, 0.3311, 0.8657], ["Y", 0.9056, 0.1759, 0.6954], ["Y", 0.9543, 0.3732, 0.7558], ["O", 0.3438, 0.6543, 0.7176], ["O", 0.1861, 0.3405, 0.9615], ["O", 0.4831, 0.5956, 0.7929], ["O", 0.3148, 0.1895, 0.6146], ["O", 0.9801, 0.9839, 0.6161], ["O", 0.194, 0.0111, 0.7716], ["O", 0.599, 0.2916, 0.6783], ["O", 0.5065, 0.498, 0.6137], ["O", 0.7536, 0.6712, 0.8477], ["O", 0.2703, 0.6661, 0.8065], ["Y", 0.1394, 0.1563, 0.6428], ["O", 0.1671, 0.3443, 0.9034], ["Y", 0.9781, 0.6943, 0.6379], ["Y", 0.589, 0.5119, 0.8769], ["Y", 0.6081, 0.9351, 0.8759], ["O", 0.4939, 0.9706, 0.9639], ["O", 0.6569, 0.2781, 0.9626], ["O", 0.1307, 0.4166, 0.8369], ["Y", 0.4449, 0.1419, 0.887], ["Y", 0.3479, 0.6467, 0.765], ["O", 0.9848, 0.4965, 0.718], ["Y", 0.1578, 0.709, 0.713], ["O", 0.6508, 0.3353, 0.6168], ["O", 0.53, 0.0602, 0.8539], ["O", 0.3215, 0.2729, 0.7281]]}, "structure_after_r2scan": {"lattice_angstrom": [[9.567, 5.524, 0.0], [-9.567, 5.524, 0.0], [0.0, 0.0, 48.552]], "sites_fractional": [["Ga", 0.9949, 0.5049, 0.5783], ["Ga", 0.1679, 0.8385, 0.5778], ["Ga", 0.9946, 0.0005, 0.5791], ["Ga", 0.1619, 0.3343, 0.5801], ["Ga", 0.3257, 0.6647, 0.5788], ["Ga", 0.3268, 0.1699, 0.5783], ["Ga", 0.4957, 0.4967, 0.5769], ["Ga", 0.6594, 0.83, 0.5778], ["Ga", 0.5, 0.0062, 0.5801], ["Ga", 0.6588, 0.3333, 0.579], ["Ga", 0.8274, 0.6663, 0.569], ["Ga", 0.8311, 0.1689, 0.5789], ["N", 0.1631, 0.6691, 0.5647], ["N", 0.3331, 0.0048, 0.5652], ["N", 0.1578, 0.1669, 0.5648], ["N", 0.3287, 0.5001, 0.5653], ["N", 0.4937, 0.8341, 0.5659], ["N", 0.4957, 0.3321, 0.5637], ["N", 0.661, 0.6665, 0.5631], ["N", 0.8272, 0.9988, 0.5652], ["N", 0.6653, 0.1697, 0.5653], ["N", 0.8265, 0.4982, 0.564], ["N", 0.9975, 0.8346, 0.5647], ["N", 0.9965, 0.3376, 0.5657], ["Ga", 0.1667, 0.6669, 0.5247], ["Ga", 0.3346, 0.0017, 0.525], ["Ga", 0.1659, 0.1675, 0.525], ["Ga", 0.3317, 0.4996, 0.525], ["Ga", 0.4985, 0.8338, 0.5253], ["Ga", 0.4995, 0.3326, 0.5244], ["Ga", 0.6635, 0.6667, 0.523], ["Ga", 0.8328, 0.0004, 0.525], ["Ga", 0.6663, 0.1666, 0.5252], ["Ga", 0.8324, 0.4969, 0.5236], ["Ga", 0.0024, 0.8363, 0.5237], ["Ga", 0.9999, 0.3334, 0.5253], ["N", 0.0, 0.5, 0.5112], ["N", 0.1667, 0.8333, 0.5112], ["N", 0.0, 0.0, 0.5112], ["N", 0.1667, 0.3333, 0.5112], ["N", 0.3333, 0.6667, 0.5112], ["N", 0.3333, 0.1667, 0.5112], ["N", 0.5, 0.5, 0.5112], ["N", 0.6667, 0.8333, 0.5112], ["N", 0.5, 0.0, 0.5112], ["N", 0.6667, 0.3333, 0.5112], ["N", 0.8333, 0.6667, 0.5112], ["N", 0.8333, 0.1667, 0.5112], ["Ga", 0.0, 0.5, 0.4709], ["Ga", 0.1667, 0.8333, 0.4709], ["Ga", 0.0, 0.0, 0.4709], ["Ga", 0.1667, 0.3333, 0.4709], ["Ga", 0.3333, 0.6667, 0.4709], ["Ga", 0.3333, 0.1667, 0.4709], ["Ga", 0.5, 0.5, 0.4709], ["Ga", 0.6667, 0.8333, 0.4709], ["Ga", 0.5, 0.0, 0.4709], ["Ga", 0.6667, 0.3333, 0.4709], ["Ga", 0.8333, 0.6667, 0.4709], ["Ga", 0.8333, 0.1667, 0.4709], ["N", 0.1667, 0.6667, 0.4577], ["N", 0.3333, 1.0, 0.4577], ["N", 0.1667, 0.1667, 0.4577], ["N", 0.3333, 0.5, 0.4577], ["N", 0.5, 0.8333, 0.4577], ["N", 0.5, 0.3333, 0.4577], ["N", 0.6667, 0.6667, 0.4577], ["N", 0.8333, 1.0, 0.4577], ["N", 0.6667, 0.1667, 0.4577], ["N", 0.8333, 0.5, 0.4577], ["N", 0.0, 0.8333, 0.4577], ["N", 1.0, 0.3333, 0.4577], ["Ga", 0.1667, 0.6667, 0.4174], ["Ga", 0.3333, 1.0, 0.4174], ["Ga", 0.1667, 0.1667, 0.4174], ["Ga", 0.3333, 0.5, 0.4174], ["Ga", 0.5, 0.8333, 0.4174], ["Ga", 0.5, 0.3333, 0.4174], ["Ga", 0.6667, 0.6667, 0.4174], ["Ga", 0.8333, 1.0, 0.4174], ["Ga", 0.6667, 0.1667, 0.4174], ["Ga", 0.8333, 0.5, 0.4174], ["Ga", 0.0, 0.8333, 0.4174], ["Ga", 1.0, 0.3333, 0.4174], ["N", 0.0, 0.5, 0.4042], ["N", 0.1667, 0.8333, 0.4042], ["N", 0.0, 0.0, 0.4042], ["N", 0.1667, 0.3333, 0.4042], ["N", 0.3333, 0.6667, 0.4042], ["N", 0.3333, 0.1667, 0.4042], ["N", 0.5, 0.5, 0.4042], ["N", 0.6667, 0.8333, 0.4042], ["N", 0.5, 0.0, 0.4042], ["N", 0.6667, 0.3333, 0.4042], ["N", 0.8333, 0.6667, 0.4042], ["N", 0.8333, 0.1667, 0.4042], ["Ga", 0.0, 0.5, 0.3639], ["Ga", 0.1667, 0.8333, 0.3639], ["Ga", 0.0, 0.0, 0.3639], ["Ga", 0.1667, 0.3333, 0.3639], ["Ga", 0.3333, 0.6667, 0.3639], ["Ga", 0.3333, 0.1667, 0.3639], ["Ga", 0.5, 0.5, 0.3639], ["Ga", 0.6667, 0.8333, 0.3639], ["Ga", 0.5, 0.0, 0.3639], ["Ga", 0.6667, 0.3333, 0.3639], ["Ga", 0.8333, 0.6667, 0.3639], ["Ga", 0.8333, 0.1667, 0.3639], ["N", 0.1667, 0.6667, 0.3507], ["N", 0.3333, 1.0, 0.3507], ["N", 0.1667, 0.1667, 0.3507], ["N", 0.3333, 0.5, 0.3507], ["N", 0.5, 0.8333, 0.3507], ["N", 0.5, 0.3333, 0.3507], ["N", 0.6667, 0.6667, 0.3507], ["N", 0.8333, 1.0, 0.3507], ["N", 0.6667, 0.1667, 0.3507], ["N", 0.8333, 0.5, 0.3507], ["N", 0.0, 0.8333, 0.3507], ["N", 1.0, 0.3333, 0.3507], ["H", 0.3333, 1.0, 0.3297], ["H", 0.1667, 0.1667, 0.3297], ["H", 0.3333, 0.5, 0.3297], ["H", 0.5, 0.8333, 0.3297], ["H", 0.6667, 0.6667, 0.3297], ["H", 0.6667, 0.1667, 0.3297], ["H", 0.8333, 0.5, 0.3297], ["H", 0.0, 0.8333, 0.3297], ["H", 1.0, 0.3333, 0.3297], ["Ga", 0.001, 0.5036, 0.9984], ["Ga", 0.1743, 0.8317, 0.9964], ["Ga", 0.0007, 0.9974, 0.0063], ["Ga", 0.1727, 0.3387, 0.9986], ["Ga", 0.3426, 0.6627, 0.9975], ["Ga", 0.3397, 0.167, 0.0066], ["Ga", 0.5058, 0.4991, 0.0011], ["Ga", 0.6708, 0.8375, 0.9982], ["Ga", 0.5063, 0.9961, 0.0003], ["Ga", 0.6704, 0.3217, 0.9993], ["Ga", 0.8319, 0.6642, 0.9971], ["Ga", 0.8469, 0.1727, 0.0001], ["N", 0.1741, 0.6679, 0.0116], ["N", 0.3358, 0.9977, 0.0127], ["N", 0.1701, 0.167, 0.0126], ["N", 0.3391, 0.4981, 0.0136], ["N", 0.5032, 0.8286, 0.0136], ["N", 0.5069, 0.3306, 0.0143], ["N", 0.6721, 0.6705, 0.0125], ["N", 0.8386, 0.0025, 0.0143], ["N", 0.6737, 0.161, 0.014], ["N", 0.8316, 0.4989, 0.0123], ["N", 0.0049, 0.8305, 0.0112], ["N", 0.0094, 0.3416, 0.0134], ["Ga", 0.1682, 0.666, 0.052], ["Ga", 0.3335, 0.9971, 0.0536], ["Ga", 0.167, 0.1688, 0.0544], ["Ga", 0.334, 0.5009, 0.0531], ["Ga", 0.5, 0.8315, 0.053], ["Ga", 0.5032, 0.3351, 0.0543], ["Ga", 0.6681, 0.6683, 0.0526], ["Ga", 0.8313, 0.0002, 0.0541], ["Ga", 0.6676, 0.166, 0.0534], ["Ga", 0.8332, 0.4998, 0.0525], ["Ga", 0.0004, 0.83, 0.0531], ["Ga", 0.0012, 0.3353, 0.053], ["N", 0.0, 0.5, 0.0667], ["N", 0.1667, 0.8333, 0.0667], ["N", 0.0, 0.0, 0.0667], ["N", 0.1667, 0.3333, 0.0667], ["N", 0.3333, 0.6667, 0.0667], ["N", 0.3333, 0.1667, 0.0667], ["N", 0.5, 0.5, 0.0667], ["N", 0.6667, 0.8333, 0.0667], ["N", 0.5, 0.0, 0.0667], ["N", 0.6667, 0.3333, 0.0667], ["N", 0.8333, 0.6667, 0.0667], ["N", 0.8333, 0.1667, 0.0667], ["Ga", 0.0, 0.5, 0.107], ["Ga", 0.1667, 0.8333, 0.107], ["Ga", 0.0, 0.0, 0.107], ["Ga", 0.1667, 0.3333, 0.107], ["Ga", 0.3333, 0.6667, 0.107], ["Ga", 0.3333, 0.1667, 0.107], ["Ga", 0.5, 0.5, 0.107], ["Ga", 0.6667, 0.8333, 0.107], ["Ga", 0.5, 0.0, 0.107], ["Ga", 0.6667, 0.3333, 0.107], ["Ga", 0.8333, 0.6667, 0.107], ["Ga", 0.8333, 0.1667, 0.107], ["N", 0.1667, 0.6667, 0.1202], ["N", 0.3333, 1.0, 0.1202], ["N", 0.1667, 0.1667, 0.1202], ["N", 0.3333, 0.5, 0.1202], ["N", 0.5, 0.8333, 0.1202], ["N", 0.5, 0.3333, 0.1202], ["N", 0.6667, 0.6667, 0.1202], ["N", 0.8333, 1.0, 0.1202], ["N", 0.6667, 0.1667, 0.1202], ["N", 0.8333, 0.5, 0.1202], ["N", 0.0, 0.8333, 0.1202], ["N", 1.0, 0.3333, 0.1202], ["Ga", 0.1667, 0.6667, 0.1605], ["Ga", 0.3333, 1.0, 0.1605], ["Ga", 0.1667, 0.1667, 0.1605], ["Ga", 0.3333, 0.5, 0.1605], ["Ga", 0.5, 0.8333, 0.1605], ["Ga", 0.5, 0.3333, 0.1605], ["Ga", 0.6667, 0.6667, 0.1605], ["Ga", 0.8333, 1.0, 0.1605], ["Ga", 0.6667, 0.1667, 0.1605], ["Ga", 0.8333, 0.5, 0.1605], ["Ga", 0.0, 0.8333, 0.1605], ["Ga", 1.0, 0.3333, 0.1605], ["N", 0.0, 0.5, 0.1737], ["N", 0.1667, 0.8333, 0.1737], ["N", 0.0, 0.0, 0.1737], ["N", 0.1667, 0.3333, 0.1737], ["N", 0.3333, 0.6667, 0.1737], ["N", 0.3333, 0.1667, 0.1737], ["N", 0.5, 0.5, 0.1737], ["N", 0.6667, 0.8333, 0.1737], ["N", 0.5, 0.0, 0.1737], ["N", 0.6667, 0.3333, 0.1737], ["N", 0.8333, 0.6667, 0.1737], ["N", 0.8333, 0.1667, 0.1737], ["Ga", 0.0, 0.5, 0.214], ["Ga", 0.1667, 0.8333, 0.214], ["Ga", 0.0, 0.0, 0.214], ["Ga", 0.1667, 0.3333, 0.214], ["Ga", 0.3333, 0.6667, 0.214], ["Ga", 0.3333, 0.1667, 0.214], ["Ga", 0.5, 0.5, 0.214], ["Ga", 0.6667, 0.8333, 0.214], ["Ga", 0.5, 0.0, 0.214], ["Ga", 0.6667, 0.3333, 0.214], ["Ga", 0.8333, 0.6667, 0.214], ["Ga", 0.8333, 0.1667, 0.214], ["N", 0.1667, 0.6667, 0.2272], ["N", 0.3333, 1.0, 0.2272], ["N", 0.1667, 0.1667, 0.2272], ["N", 0.3333, 0.5, 0.2272], ["N", 0.5, 0.8333, 0.2272], ["N", 0.5, 0.3333, 0.2272], ["N", 0.6667, 0.6667, 0.2272], ["N", 0.8333, 1.0, 0.2272], ["N", 0.6667, 0.1667, 0.2272], ["N", 0.8333, 0.5, 0.2272], ["N", 0.0, 0.8333, 0.2272], ["N", 1.0, 0.3333, 0.2272], ["H", 0.3333, 1.0, 0.2482], ["H", 0.1667, 0.1667, 0.2482], ["H", 0.3333, 0.5, 0.2482], ["H", 0.5, 0.8333, 0.2482], ["H", 0.6667, 0.6667, 0.2482], ["H", 0.6667, 0.1667, 0.2482], ["H", 0.8333, 0.5, 0.2482], ["H", 0.0, 0.8333, 0.2482], ["H", 1.0, 0.3333, 0.2482], ["O", 0.9804, 0.0535, 0.8525], ["Y", 0.4202, 0.8625, 0.827], ["Y", 0.3735, 0.4659, 0.9342], ["O", 0.6499, 0.7996, 0.6152], ["Y", 0.3513, 0.8117, 0.9362], ["O", 0.2414, 0.0694, 0.8693], ["O", 0.5146, 0.4702, 0.9648], ["Y", 0.2438, 0.0766, 0.8185], ["O", 0.5273, 0.8903, 0.758], ["O", 0.9795, 0.5324, 0.6153], ["O", 0.8402, 0.8492, 0.7796], ["O", 0.8253, 0.1588, 0.6169], ["Y", 0.0177, 0.7906, 0.7733], ["O", 0.3625, 0.6499, 0.96], ["Y", 0.976, 0.788, 0.8601], ["O", 0.9517, 0.0239, 0.6712], ["O", 0.5026, 0.0021, 0.9094], ["Y", 0.6849, 0.749, 0.812], ["Y", 0.7788, 0.9984, 0.7565], ["O", 0.1466, 0.3385, 0.6179], ["O", 0.8421, 0.3244, 0.833], ["O", 0.8854, 0.1949, 0.9636], ["Y", 0.9733, 0.2081, 0.8248], ["Y", 0.6621, 0.4434, 0.9395], ["O", 0.8378, 0.2858, 0.911], ["O", 0.8525, 0.67, 0.6742], ["Y", 0.4759, 0.6381, 0.6403], ["Y", 0.8148, 0.4705, 0.692], ["O", 0.1207, 0.334, 0.6776], ["O", 0.3832, 0.9721, 0.7133], ["O", 0.9468, 0.5463, 0.7812], ["Y", 0.6962, 0.0916, 0.9392], ["O", 0.9766, 0.0752, 0.7295], ["O", 0.1598, 0.6133, 0.9147], ["O", 0.7619, 0.9778, 0.9075], ["O", 0.3089, 0.6574, 0.6176], ["Y", 0.3747, 0.9732, 0.7604], ["O", 0.134, 0.686, 0.6646], ["O", 0.8074, 0.5569, 0.9043], ["O", 0.016, 0.7916, 0.7272], ["O", 0.1676, 0.8474, 0.6155], ["Y", 0.0835, 0.1036, 0.8897], ["O", 0.9852, 0.8733, 0.9048], ["O", 0.575, 0.6351, 0.9124], ["O", 0.6316, 0.8941, 0.8301], ["O", 0.7124, 0.8618, 0.7178], ["O", 0.2174, 0.764, 0.7578], ["Y", 0.5331, 0.8786, 0.7061], ["Y", 0.7689, 0.8056, 0.9279], ["O", 0.8813, 0.3593, 0.6658], ["Y", 0.7931, 0.9743, 0.6389], ["O", 0.4382, 0.2911, 0.822], ["Y", 0.8435, 0.4099, 0.8767], ["Y", 0.0542, 0.5681, 0.8197], ["Y", 0.3351, 0.8458, 0.6405], ["O", 0.3908, 0.769, 0.8689], ["O", 0.0201, 0.6128, 0.8617], ["Y", 0.481, 0.3382, 0.6418], ["Y", 0.0873, 0.4621, 0.6447], ["O", 0.7097, 0.8839, 0.9624], ["Y", 0.6057, 0.2378, 0.8256], ["Y", 0.4061, 0.1773, 0.7026], ["O", 0.709, 0.0551, 0.6725], ["Y", 0.2958, 0.4424, 0.7063], ["O", 0.4304, 0.043, 0.8033], ["Y", 0.3433, 0.4283, 0.8192], ["Y", 0.6876, 0.2009, 0.6438], ["O", 0.8298, 0.6688, 0.9587], ["Y", 0.1455, 0.1922, 0.7593], ["Y", 0.0316, 0.374, 0.9366], ["O", 0.1688, 0.2205, 0.8055], ["O", 0.463, 0.7935, 0.6655], ["Y", 0.9014, 0.8693, 0.7047], ["O", 0.5075, 0.0161, 0.6182], ["O", 0.1804, 0.4198, 0.752], ["O", 0.1831, 0.8304, 0.9583], ["O", 0.2992, 0.1498, 0.6672], ["O", 0.4106, 0.5124, 0.8594], ["O", 0.0869, 0.8264, 0.8198], ["Y", 0.2388, 0.5472, 0.8752], ["O", 0.9861, 0.5157, 0.9611], ["O", 0.7971, 0.1962, 0.7321], ["Y", 0.007, 0.6807, 0.9312], ["O", 0.4331, 0.4752, 0.6705], ["O", 0.4755, 0.3403, 0.9117], ["O", 0.9269, 0.1887, 0.7809], ["O", 0.6266, 0.3376, 0.8661], ["Y", 0.9063, 0.1825, 0.6958], ["Y", 0.9587, 0.3815, 0.7561], ["O", 0.3447, 0.662, 0.7177], ["O", 0.1895, 0.3438, 0.9615], ["O", 0.4875, 0.6019, 0.7922], ["O", 0.3135, 0.1959, 0.6145], ["O", 0.9801, 0.9862, 0.6167], ["O", 0.1981, 0.0203, 0.7719], ["O", 0.6013, 0.2999, 0.6781], ["O", 0.5118, 0.5035, 0.6138], ["O", 0.7577, 0.6786, 0.8477], ["O", 0.2738, 0.6706, 0.8068], ["Y", 0.1399, 0.1624, 0.6435], ["O", 0.1729, 0.3494, 0.9036], ["Y", 0.9848, 0.7049, 0.6381], ["Y", 0.5927, 0.5185, 0.8768], ["Y", 0.606, 0.9367, 0.8763], ["O", 0.4985, 0.9723, 0.9639], ["O", 0.658, 0.2804, 0.9626], ["O", 0.1338, 0.422, 0.8374], ["Y", 0.4502, 0.1488, 0.8875], ["Y", 0.3521, 0.6561, 0.7652], ["O", 0.9848, 0.5034, 0.7183], ["Y", 0.1596, 0.7165, 0.7137], ["O", 0.6498, 0.3362, 0.6165], ["O", 0.5322, 0.0665, 0.8545], ["O", 0.3228, 0.2801, 0.7279]]}, "definitions": "The barrier for holes is the channel's valence edge less the insulator's, and that for electrons is the insulator's conduction edge less the channel's. By our own rule, the glass's valence edge passes over one filled level for every 20 anions, which in oxides usually puts it 0.2 to 0.7 eV under the highest, and with nitrogen can put it further. Its conduction edge passes over up to as many empty levels that are spread over fewer than ten atoms.", "notes_on_the_results": {"known_limit": "Against 12 measured cases on GaN and SiC, ten of this method's conduction edges were within about 0.8 eV, as often high as low. MgO's was about 3 eV too low, and that of an oxide of Al and Ti 1.5 eV too high. So a change in the barrier for electrons between insulators was no better than predicting none. "}, "run_times": ["r²SCAN and HSE06 on the channel's crystal (4 atoms): 11 s on 16 vCPUs (Intel Xeon).", "melt, quench and vibrations of the glass with PET-MAD, 6 runs (100 atoms): 794 to 1,457 s each on 4 vCPUs (AMD EPYC, Intel Xeon).", "r²SCAN relaxation of the glass in the DFT code, 6 runs (100 atoms): 71 to 793 s each on 16 vCPUs (AMD EPYC, Intel Xeon).", "levels of the glass in the DFT code, once with HSE06 and twice with dielectric-dependent PBE0, 6 runs (100 atoms): 268 to 374 s each on 16 vCPUs (AMD EPYC, Intel Xeon).", "melt and quench of the insulator on the channel with PET-MAD, 10 runs (282 atoms): 665 to 1,709 s each on 16 vCPUs (AMD EPYC, Intel Xeon).", "r²SCAN relaxation of the stack in the DFT code, 10 runs (372 atoms): 448 to 939 s each on 16 vCPUs (AMD EPYC, Intel Xeon)."]}